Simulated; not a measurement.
{"formula": "Mg2Ir5AlSi2", "space_group": "P4/mbm", "property": "orbital make-up of the electronic states", "method": {"name": "r²SCAN, with Löwdin's projections of the states", "program": "our DFT code", "known_error": "In our tests on 61 crystals, our DFT code and VASP agreed within 0.05 eV on a centre and 1 point on a share nine times in ten, but another choice of orbitals often changes a share by 10 to 60% of itself, and typically moves a centre by 0.1 eV, or by 0.3 for an early metal's d and 0.7 for a metal's p."}, "notes": ["Our DFT code projects the states on free atoms' orbitals, made orthogonal by Löwdin's method, and our own script averages over energy, so counts and shares are approximate.", "A shell's centre is the mean energy of the middle 80% of its filled states, over all its element's atoms, and its marks are the means around their 10% and 90% points. Its count includes its share of the bonds, so a formally empty shell has one too.", "Energies are from the Fermi level, and states are counted down to −12 eV, or −17 for Al 3p and Si 3p. A shell may have gaps between its marks, so its centre is a mean and needn't be a level. Weight in a distant band can pull a mark far out, and the centre too.", "Densities of states are of both spins, and are converged to about 5%, except beside narrow peaks and in dips. Those at the Fermi level are averaged over about 0.1 eV, so beside a steep edge they take in its tail.", "The rest of the states lies in shells that aren't named, such as most elements' outer s, or in no orbital, as between the atoms. Most metals' empty p shells aren't projected on, so their neighbours' counts and shares take in part of that weight.", "These states are calculated without spin–orbit coupling, which would split Ir 5d."], "values": {"filled_shells": {"Ir 5d": {"electrons_per_atom": 8.3, "centre_eV": -3.27, "lower_mark_eV": -6.0, "upper_mark_eV": -1.2}, "Al 3p": {"electrons_per_atom": 2.3, "centre_eV": -4.31, "lower_mark_eV": -7.7, "upper_mark_eV": -1.3}, "Si 3p": {"electrons_per_atom": 2.9, "centre_eV": -5.51, "lower_mark_eV": -8.0, "upper_mark_eV": -2.0}}, "states_at_the_fermi_level_per_eV_per_atom": 0.3, "mean_states_per_eV_per_atom_in_ranges_from_the_fermi_level": {"−1.5 to 0 eV": 0.53, "−0.3 to 0 eV": 0.27, "0 to 0.3 eV": 0.26, "0 to 1.5 eV": 0.3}, "shares_at_the_fermi_level_percent": {"Ir 5d": 64, "Si 3p": 8, "Al 3p": 6, "the rest": 22}, "states_at_the_fermi_level_per_eV_per_atom_of_its_element": {"Ir 5d": 0.38, "Al 3p": 0.19, "Si 3p": 0.11}}, "structure": {"cell": {"a": 9.529, "c": 3.239}, "sites": [["Mg", "4g", 0.1716, 0.6716, 0], ["Ir", "2c", 0, 0.5, 0.5], ["Ir", "8j", 0.072, 0.2029, 0.5], ["Al", "2a", 0, 0, 0], ["Si", "4g", 0.3703, 0.8703, 0]], "relaxed_in": "r²SCAN", "starting_structure": "a calculated one from the Alexandria database"}, "ground_state": {"method": "r²SCAN", "program": "our DFT code", "energy_above_hull_meV_per_atom": 80, "magnetic_order": "none"}, "notes_on_the_results": {"notes": ["Within 1.5 eV of the Fermi level the density of states, per eV and atom and averaged over about 0.1 eV, is highest (0.86) at −1.00 eV. Within 1.5 eV of the Fermi level it is lowest (0.19) at +0.65 eV."]}, "run_times": {"this_property": ["Our DFT code, r²SCAN single point with density of states (20 atoms, 176 k-points, 980-point k-mesh for the density of states): 35 s on 16 vCPUs (Intel Xeon)."]}}